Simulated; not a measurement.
{"formula": "SrV2O6", "space_group": "C2/c", "property": "band gap under pressure", "method": {"name": "r²SCAN, from cells of slightly less and more volume with the shape and atoms relaxed, at 0 K", "program": "dft", "known_error": "In our tests of r²SCAN on nine mostly stiff crystals without moments, the gap's dE/d ln V was on average 1.0 eV from the measured one and its dE/dP 7 meV per GPa, though a soft crystal's error per GPa can be many times that."}, "notes": ["The remaining notes are on the crystal's structure and ground state.", "In our tests on thirteen oxides of pentavalent V, the gap in r²SCAN was from 13% narrower than the measured one to 30% wider, and more often wider."], "caution": "Some of these results are doubtful; see the notes after them.", "structure": {"cell": {"a": 10.845, "b": 10.483, "c": 5.916, "beta": 109.01}, "sites": [["Sr", "4e", 0, 0.1231, 0.25], ["V", "8f", 0.2013, 0.4263, 0.2308], ["O", "8f", 0.1366, 0.0597, 0.6651], ["O", "8f", 0.1408, 0.4942, 0.45], ["O", "8f", 0.1598, 0.2757, 0.2019]], "relaxed_in": "r²SCAN", "starting_structure": "a calculated one from the Alexandria database"}, "values": {"gap_slope_with_pressure_meV_per_GPa": 15.9, "gap_slope_with_log_volume_eV": -0.44, "least_direct_gap_slope_with_log_volume_eV": -0.31, "hydrostatic_bulk_modulus_GPa": 27.7}, "ground_state": {"method": "r²SCAN", "program": "dft", "energy_above_hull_meV_per_atom": 22, "band_gap_eV": 3.62, "magnetic_order": "none"}, "notes_on_the_results": {"notes": ["With 2% less and more volume (steps of 0.02 in ln V), and the shape and atoms relaxed, the pressure changes by +0.53 and −0.58 GPa, which is a bulk modulus of 27.7 GPa. Each 1% of volume changes a by 0.06%, b by 0.62% and c by 0.23%, and the angles too.", "The r²SCAN gap changes by +9 meV when squeezed and by −9 meV when stretched, so dE/d ln V is −0.44 eV and dE/dP is 15.9 meV per GPa.", "The least direct gap changes by +5 meV when squeezed and by −7 meV when stretched, so its dE/d ln V is −0.31 eV and its dE/dP is 11.1 meV per GPa.", "A slope of under 1 eV in the volume is within the method's error, so even its sign is unsure.", "The remaining notes are on the crystal's structure and ground state.", "The crystal lies 22 meV per atom above another structure of this formula, a measured one (COD 1540209) in space group Pnma."]}, "run_times": {"this_property": ["r²SCAN relaxation in a fixed cell, 9 runs (18 atoms, 120 k-points): from 17 s (3 steps) to 29 s (6 steps) on 16 vCPUs (AMD EPYC), summing to 3.3 min.", "r²SCAN single point with band energies, 3 runs (18 atoms, 36 k-points, bands at 53 k-points): 9 to 11 s each on 16 vCPUs (AMD EPYC), summing to 31 s.", "Together these used 61 vCPU-minutes."]}}